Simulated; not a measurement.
{"formula": "C16H26NiO2S4", "space_group": "P-1", "property": "effective masses", "method": {"name": "r²SCAN+rVV10 without spin–orbit coupling or phonons, as the bare bands' conductivity masses, averaged over each edge's carriers at 300 K", "program": "The DFT code and BoltzTraP2 26.3.1"}, "notes": ["A carrier's mass is the harmonic mean over directions.", "The distance to the next band is the least at one k-point, among the states within 0.1 eV of the edge.", "A density-of-states mass gives the effective density of states at 300 K, and can lie under the conductivity mass where a band isn't parabolic.", "Values are capped at 50 mₑ. A heavier mass is only rough, and the interpolation's noise can make it far too light.", "Coordinates of k are in the reciprocal axes of the conventional cell."], "caution": "Some of these results are doubtful; see the notes after them.", "structure": {"cell": {"a": 6.542, "b": 7.874, "c": 10.243, "alpha": 105.8, "beta": 98.06, "gamma": 108.59}, "sites": [["Ni", "1a", 0, 0, 0], ["H", "2i", 0.0617, 0.7932, 0.4411], ["H", "2i", 0.0003, 0.7457, 0.1787], ["H", "2i", 0.1351, 0.0247, 0.6758], ["H", "2i", 0.1907, 0.4737, 0.943], ["H", "2i", 0.1022, 0.3872, 0.5039], ["H", "2i", 0.2391, 0.1204, 0.4735], ["H", "2i", 0.3002, 0.5834, 0.7489], ["H", "2i", 0.3552, 0.2265, 0.9179], ["H", "2i", 0.3643, 0.8425, 0.3027], ["H", "2i", 0.4886, 0.992, 0.7709], ["H", "2i", 0.4327, 0.9349, 0.5872], ["H", "2i", 0.4424, 0.3351, 0.5903], ["H", "2i", 0.5046, 0.4028, 0.8545], ["C", "2i", -0.0149, 0.6866, 0.813], ["C", "2i", 0.1602, 0.3692, 0.84], ["C", "2i", 0.1041, 0.317, 0.5824], ["C", "2i", 0.1486, 0.4582, 0.7269], ["C", "2i", 0.297, 0.1378, 0.692], ["C", "2i", 0.279, 0.2265, 0.5774], ["C", "2i", 0.3431, 0.2878, 0.8346], ["C", "2i", 0.4732, 0.0501, 0.6862], ["O", "2i", 0.0392, 0.4751, 0.2777], ["S", "2i", 0.2232, 0.2282, 0.1923], ["S", "2i", 0.2111, 0.8363, 0.9463]], "relaxed_in": "r²SCAN+rVV10", "starting_structure": "a measured one from the Crystallography Open Database"}, "values": {"electron_mass_mₑ": 13, "electron_masses_by_direction_mₑ": {"at 6° from a": 6.0, "at 17° from [111]": 20, "at 13° from [01−1]": "over 50"}, "electron_density_of_states_mass_mₑ": 11, "effective_density_of_conduction_states_at_300_K_per_cm3": 8.9e+20, "conduction_bottom_at": "near k = (0.31, 0.23, −0.5)", "distance_to_the_next_conduction_band_eV": 0.16, "hole_mass_mₑ": "over 50", "hole_masses_by_direction_mₑ": {"at 13° from a": "over 50", "at 7° from b": "over 50", "at 3° from the normal to the ab plane": "over 50"}, "hole_density_of_states_mass_mₑ": 20, "effective_density_of_valence_states_at_300_K_per_cm3": 2.2e+21, "valence_top_at": "zone-boundary point k = (0.5, 0, 0)", "distance_to_the_next_valence_band_eV": 0.13}, "ground_state": {"method": "r²SCAN+rVV10", "program": "dft", "energy_above_hull_meV_per_atom": 108, "magnetic_order": "none"}, "notes_on_the_results": {"notes": ["Electrons, whose edge lies at a point near k = (0.31, 0.23, −0.5): 5.99 mₑ at 6° from a, 20.5 at 17° from [111] and 75 at 13° from [01−1], with a harmonic mean of 13.1. Their density-of-states mass, with all bands and valleys, is 10.8 mₑ. At the edge's own wavevector, the next band lies 0.31 eV higher. Among the states within 0.1 eV of the edge, that vertical distance falls to about 0.16 eV.", "The valence band comes within 0.02 eV of its top at a point near k = (0.31, 0.23, −0.5) too.", "Holes, whose edge lies at the zone-boundary point k = (0.5, 0, 0): 55 mₑ at 13° from a, 190 at 7° from b and 770 at 3° from the normal to the ab plane, with a harmonic mean of 120. Their band comes within 0.02 eV of that edge at a point near k = (0.31, 0.23, −0.5), where the gap counts as direct. Their density-of-states mass, with all bands and valleys, is 19.9 mₑ. At the edge's own wavevector, the next band lies 0.18 eV lower. Among the states within 0.1 eV of the edge, that vertical distance falls to about 0.13 eV.", "The gap of these bands, 1.78 eV, is well under HSE06's with spin–orbit coupling, 3.41, so their edges may be other states than the real ones, or have other shapes.", "The remaining notes are on the crystal's structure and ground state.", "Its volume ends 7% smaller than in the measured structure from which it began. The calculation leaves out thermal and zero-point expansion.", "In our tests on crystals of molecules, so narrow a gap in r²SCAN+rVV10 was typically 40 to 50% narrower than HSE06's."], "on_the_method": {"known_error": "We have no test on crystals of molecules or on bands as narrow as its electrons' and holes', whose masses depend strongly on the functional, and whose real carriers often hop as small polarons."}}, "run_times": {"this_property": ["r²SCAN+rVV10 single point with band energies, 5 runs (49 atoms, 24 k-points): from 8 s (bands at 1 k-point) to 39 s (bands at 320 k-points) on 16 vCPUs (AMD EPYC), summing to 2.1 min.", "BoltzTraP2, band interpolation and Boltzmann transport (49 atoms, 5 bands, 326 irreducible k-points): 3 s on 4 vCPUs (AMD EPYC).", "Together these used 35 vCPU-minutes."]}}